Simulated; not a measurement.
{"formula": "Na17Al5O16", "space_group": "Cm", "property": "effective masses", "method": {"name": "r²SCAN without spin–orbit coupling or phonons, as the bare bands' conductivity masses, averaged over each edge's carriers at 300 K", "program": "The DFT code and BoltzTraP2 26.3.1", "known_error": "We have no test on bands as narrow as its holes', whose masses depend strongly on the functional, and whose real carriers often hop as small polarons, while in our tests the electrons' masses of 12 semiconductors were 8% off HSE06's."}, "notes": ["A carrier's mass is the harmonic mean over directions.", "The distance to the next band is the least at one k-point, among the states within 0.1 eV of the edge.", "Values are capped at 50 mₑ. A heavier mass is only rough, and the interpolation's noise can make it far too light.", "Coordinates of k are in the reciprocal axes of the conventional cell.", "The remaining notes are on the crystal's structure and ground state.", "The gap in r²SCAN is typically 20 to 30% too narrow, by our tests."], "values": {"electron_mass_mₑ": 0.44, "electron_masses_by_direction_mₑ": {"along b": 0.43, "at 11° from the normal to the ab plane": 0.44, "at 11° from a": 0.45}, "electron_density_of_states_mass_mₑ": 0.44, "effective_density_of_conduction_states_at_300_K_per_cm3": 7.2e+18, "conduction_bottom_at": "Γ", "distance_to_the_next_conduction_band_eV": 0.57, "hole_mass_mₑ": 11, "hole_masses_by_direction_mₑ": {"normal to the bc plane": 4.7, "along c": 19, "along b": "over 50"}, "hole_density_of_states_mass_mₑ": 14, "effective_density_of_valence_states_at_300_K_per_cm3": 1.3e+21, "valence_top_at": "zone-boundary point k = (0.5, 0.5, 0)", "distance_to_the_next_valence_band_eV": 0.0}, "structure": {"cell": {"a": 5.938, "b": 32.829, "c": 5.947, "beta": 119.69}, "sites": [["Na", "2a", 0, 0, 0], ["Na", "4b", 0.0003, 0.0886, 0.2969], ["Na", "4b", 0.0041, 0.1762, 0.0231], ["Na", "4b", 0.035, 0.454, 0.4115], ["Na", "4b", 0.0352, 0.3622, 0.4347], ["Na", "4b", 0.0595, 0.2704, 0.4362], ["Na", "4b", 0.4478, 0.2245, 0.8621], ["Na", "4b", 0.4634, 0.0458, 0.8764], ["Na", "4b", 0.4625, 0.1369, 0.903], ["Al", "2a", 0.9991, 0, 0.4843], ["Al", "4b", 0.4985, 0.4098, 0.8148], ["Al", "4b", 0.4982, 0.3197, 0.4958], ["O", "2a", 0.2853, 0, 0.47], ["O", "2a", 0.7143, 0, 0.1852], ["O", "4b", 0.0059, 0.2165, 0.7182], ["O", "4b", 0.2108, 0.3143, 0.1977], ["O", "4b", 0.2139, 0.4069, 0.8313], ["O", "4b", 0.2803, 0.1855, 0.4718], ["O", "4b", 0.2831, 0.093, 0.1139], ["O", "4b", 0.4987, 0.4566, 0.6628], ["O", "4b", 0.4994, 0.3702, 0.6134]], "relaxed_in": "r²SCAN", "starting_structure": "a calculated one from the Materials Project"}, "ground_state": {"method": "r²SCAN", "program": "dft", "energy_above_hull_meV_per_atom": 0, "magnetic_order": "none"}, "notes_on_the_results": {"notes": ["Holes, whose edge lies at the zone-boundary point k = (0.5, 0.5, 0): 4.69 mₑ normal to the bc plane, 18.6 along c and 900 along b, with a harmonic mean of 11.2. Their density-of-states mass, with all bands and valleys, is 13.6 mₑ. Two bands meet at the edge, to within 5 meV."]}, "run_times": {"this_property": ["r²SCAN single point with band energies, 6 runs (38 atoms, 20 k-points): from 23 s (bands at 47 k-points) to 2.1 min (bands at 320 k-points) on 16 vCPUs (AMD EPYC), summing to 7.1 min.", "r²SCAN single point with band energies (38 atoms, 20 k-points, bands at 1 k-point): 25 s on 4 vCPUs (AMD EPYC).", "BoltzTraP2, band interpolation and Boltzmann transport (38 atoms, 10 bands, 507 irreducible k-points): 15 s on 4 vCPUs (AMD EPYC).", "Together these used 1.9 vCPU-hours."]}}